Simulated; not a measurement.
{"formula": "ScIrGa", "space_group": "Pnma", "property": "plasma frequency and Fermi velocity", "method": {"name": "r²SCAN", "program": "The DFT code and BoltzTraP2 26.3.1", "known_error": "In our tests on 28 metals, its plasma frequencies missed the measured ones by 13% in the median and were mostly too high, most of all in the magnets Fe and FeSn, at 1.7 and 2.6 times the measured."}, "notes": ["BoltzTraP2 interpolated the bands from 440 irreducible k-points. The sums over the Fermi surface are at 300 K, without spin–orbit coupling. The plasma frequency is Drude's, unscreened. All electrons are taken to have one mean free path λ, which isn't calculated. Correlations that make electrons heavier are left out."], "values": {"plasma_frequency_eV": 3.84, "rms_fermi_velocity_1e5_m_per_s": 4.34, "resistivity_times_mean_free_path_1e-16_ohm_m2": 15.6, "lowest_plasma_frequency_eV": 2.4, "highest_plasma_frequency_eV": 4.87, "resistivity_times_mean_free_path_along_best_axis_1e-16_ohm_m2": 10.3, "resistivity_times_mean_free_path_along_worst_axis_1e-16_ohm_m2": 33.5}, "structure": {"cell": {"a": 6.38, "b": 4.257, "c": 7.491}, "sites": [["Sc", "4c", 0.0215, 0.25, 0.1845], ["Ir", "4c", 0.2604, 0.25, 0.8882], ["Ga", "4c", 0.1584, 0.25, 0.5651]], "relaxed_in": "r²SCAN", "starting_structure": "a calculated one from the Alexandria database"}, "ground_state": {"method": "r²SCAN", "program": "dft", "energy_above_hull_meV_per_atom": 9, "magnetic_order": "none"}, "notes_on_the_results": {"notes": ["The plasma frequency is 4.87 eV along b, 3.85 along a and 2.40 along c, with a root mean square of 3.84. On their own k-mesh, these sums have 0.51 states per eV and atom at the Fermi level.", "The resistivity times λ is 10.3 × 10⁻¹⁶ Ω m² along b, 15.2 along a and 33.5 along c, with a harmonic mean of 15.6."]}, "run_times": {"this_property": ["r²SCAN single point with band energies, 5 runs (12 atoms, 224 k-points): from 10 s (bands at 75 k-points) to 33 s (bands at 320 k-points) on 16 vCPUs, summing to 91 s.", "BoltzTraP2, band interpolation and Boltzmann transport, 3 runs (12 atoms, 8 bands): from 5 s (75 irreducible k-points) to 5 s (440 irreducible k-points) on 4 vCPUs (AMD EPYC), summing to 15 s.", "Together these used 25 vCPU-minutes."]}}